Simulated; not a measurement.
{"material": "amorphous SiO₂/largely crystalline HfO₂ with an oxide layer of Cs", "family": "dipole layers between amorphous silica and largely crystalline hafnia", "design": {"dopant": "Cs", "codopant": null, "share": 50}, "added_cations_1e14_per_cm2": {"Cs": 7.26}, "method": "Learned potentials made this structure. NEP89 quenched the two films, and PET-MAD relaxed them, and then, with every mass set to 25 u, melted the middle of the stack at 5000 K, held it at 3200 K for 4.5 ps, cooled it to 1400 K in 9 ps and then to 100 K, and relaxed it. r²SCAN at 500 eV (PAW, Γ point, dipole correction) then relaxed it for up to 12 steps, towards 0.12 eV/Å. Atoms tagged 0 stayed where the potentials put them, and those tagged 2 moved as one body. The undoped stacks' and crystalline oxides' values were calculated beforehand in the DFT code, with the same PAW files. A threshold shift is the vacuum step of a blank, which is the same stack with a layer of HfO₂, less this stack's.", "check_against_measurements": "This method missed its check: for six elements, differences between mean shifts were 0.32 V off, where 0.25 was allowed and predicting no change gives 0.44. That supports a large change's direction, and not its size. The other quantities are unchecked. No measured shift was compared for Cs.", "limits": "There is no silicon channel, gate metal or fixed charge, and the layer was put at the interface by hand. The potentials have no explicit long-range electrostatics. PET-MAD's energies favour large dipoles more than r²SCAN's do, so it probably exaggerates differences between layers. The slab's free faces can set its gap. The melt's height is fixed by an assumed volume for each oxide, which the added thickness mostly repeats.", "note": "This is one small glass. Its step scatters from glass to glass by 0.6 to 1.2 V, depending on the layer, so only the mean of many is a prediction. A state's shares are as the DFT code divides it among the atoms, and another division would give other shares.", "zero_of_the_shifts": "The blank only adds HfO₂ to HfO₂, which should shift nothing, yet its vacuum step lies 0.26 ± 0.05 V from that of the stack with no layer, for an unknown cause. So the zero of these shifts is unsure by about that much, and those from the blank were mostly more negative than the measured ones.", "threshold_shift_of_all_cells_V": {"mean": -2.41, "standard_error": 0.131, "cells": 118, "mean_from_the_stack_with_no_layer": -2.133}, "r2SCAN": {"vacuum_step_hafnia_less_silica_eV": -1.359, "slab_gap_eV": 3.586, "highest_filled_state_shares": {"Si": 0.01, "O": 0.91, "Hf": 0.05, "Cs": 0.04}, "lowest_empty_state_shares": {"Si": 0.0, "O": 0.39, "Hf": 0.61, "Cs": 0.0}, "threshold_shift_V": -0.482, "largest_force_left_eV_per_angstrom": 1.785, "dopants": {"Cs": {"effective_coordination_number": 4.83, "oxygen_bond_angstrom": 3.01, "share_of_its_oxygens_on_Si": 0.52, "share_of_its_oxygens_on_Hf": 0.52}}, "Si_O_Si_bridges": 46, "oxygens_on_one_Si": 4, "O_O_bonds": 0}, "structure_from_the_learned_potentials": {"cell_angstrom": [10.5, 10.5, 31.0], "elements": "Si O O O O Si Si O O O Si O Si O O Si Si O Si Si O O O O O O O Si O O Si O O O O O O O Si O Si Si O O Si O Si O O O O Si O O O O Si O O O Si O O Si O O Si O O Si Si Si O O O O Hf O O Hf Hf O O O O O Hf O O O O O Hf O O O Hf O O O O O O Hf O O Hf Hf Hf O O O O O Hf O O Hf Hf Hf O O Hf O O Hf O O O O Hf Hf O O Hf O Hf O Hf Hf O Hf Hf O O Cs Cs O O Cs Cs O Cs Cs Cs Cs", "tags": "111110100100100011010101010011010011110010011010100100100001111001011011112111211211121112121122212211112122121221111112222221212122112222122222111111111111", "positions_angstrom": [[7.753, 3.182, 14.072], [6.378, 8.64, 12.432], [1.182, 9.27, 12.308], [8.624, 9.688, 12.857], [6.68, 4.965, 11.595], [1.683, 9.349, 6.134], [9.156, 6.84, 9.873], [3.358, 4.165, 8.73], [4.925, 0.256, 5.891], [8.442, 8.017, 10.739], [9.61, 0.079, 6.318], [5.833, 0.377, 8.358], [4.806, 1.856, 11.016], [0.012, 7.313, 9.01], [5.95, 8.423, 5.562], [5.747, 9.278, 8.628], [7.678, 2.138, 10.109], [4.608, 3.043, 12.088], [7.364, 8.308, 6.406], [5.476, 4.346, 12.514], [2.105, 6.207, 7.977], [8.682, 4.25, 13.211], [8.967, 1.576, 6.14], [7.958, 1.715, 13.29], [4.511, 8.769, 7.683], [5.408, 8.913, 10.115], [7.072, 8.589, 7.989], [4.584, 9.181, 6.089], [8.002, 0.722, 10.82], [2.355, 1.154, 12.249], [1.116, 0.447, 8.439], [4.271, 5.451, 12.569], [8.209, 4.13, 6.83], [3.106, 8.949, 5.411], [8.333, 7.116, 13.374], [2.172, 6.897, 12.6], [6.098, 2.402, 10.174], [5.183, 0.465, 11.75], [8.014, 2.541, 7.062], [8.266, 6.064, 8.731], [7.98, 8.233, 12.344], [0.682, 6.831, 7.606], [0.907, 7.991, 6.527], [10.291, 1.024, 12.094], [5.171, 9.342, 11.641], [1.533, 2.036, 8.424], [8.728, 0.682, 12.268], [8.243, 2.182, 8.634], [1.996, 5.071, 10.755], [2.145, 10.183, 7.446], [6.48, 2.259, 6.654], [1.22, 0.27, 11.629], [10.131, 0.107, 7.876], [10.202, 5.732, 6.95], [6.216, 3.833, 13.877], [7.892, 6.78, 6.237], [8.597, 5.654, 7.181], [3.987, 2.076, 7.464], [8.492, 9.428, 5.999], [9.361, 5.677, 11.016], [3.104, 6.062, 11.596], [3.693, 6.532, 10.127], [8.519, 3.277, 10.875], [5.31, 1.259, 7.095], [0.48, 10.253, 5.44], [3.584, 1.823, 9.985], [3.064, 2.584, 8.662], [1.161, 0.009, 9.997], [3.804, 8.802, 12.254], [2.675, 5.5, 9.297], [2.405, 8.479, 13.055], [8.293, 4.662, 11.684], [1.688, 0.109, 19.758], [3.669, 5.239, 21.95], [1.985, 9.294, 23.775], [7.018, 2.518, 21.468], [7.301, 9.317, 19.378], [4.889, 1.12, 16.902], [8.983, 9.294, 23.774], [5.291, 2.171, 18.376], [2.075, 6.698, 21.503], [3.735, 8.968, 25.588], [9.34, 2.938, 20.493], [2.042, 5.563, 19.8], [0.188, 0.417, 21.907], [1.98, 1.322, 23.574], [0.295, 4.261, 19.845], [0.25, 5.403, 21.908], [3.676, 7.738, 21.2], [5.484, 4.043, 23.774], [2.441, 8.674, 14.618], [8.985, 4.046, 23.777], [5.362, 6.629, 21.401], [0.535, 7.937, 21.281], [3.734, 1.275, 25.528], [0.233, 6.527, 25.539], [3.736, 10.407, 24.057], [1.814, 3.036, 20.668], [7.234, 6.526, 25.533], [1.985, 4.046, 23.772], [0.58, 8.493, 18.169], [7.254, 10.462, 21.928], [3.747, 0.198, 21.949], [5.549, 1.043, 21.444], [0.237, 3.716, 25.587], [6.13, 7.912, 20.181], [5.484, 7.822, 25.164], [0.233, 10.409, 24.058], [7.438, 4.091, 20.274], [7.233, 3.716, 25.589], [6.988, 3.227, 18.567], [0.233, 8.97, 25.587], [8.982, 1.322, 23.577], [3.971, 3.718, 18.198], [3.565, 4.151, 20.065], [9.0, 5.42, 19.853], [0.409, 3.988, 18.021], [8.834, 1.247, 21.414], [9.173, 6.684, 21.437], [8.983, 7.822, 25.165], [8.985, 6.573, 23.58], [3.735, 6.526, 25.536], [5.483, 2.57, 25.163], [5.482, 1.321, 23.578], [0.234, 1.276, 25.53], [2.049, 1.16, 21.329], [7.232, 8.967, 25.588], [4.322, 2.281, 20.387], [5.482, 6.569, 23.58], [8.794, 8.203, 20.26], [8.984, 2.571, 25.163], [1.983, 7.823, 25.168], [8.989, 0.172, 19.707], [7.338, 5.65, 21.89], [0.234, 5.161, 24.065], [5.485, 9.292, 23.772], [3.735, 5.16, 24.063], [7.235, 1.275, 25.535], [0.112, 9.285, 19.779], [7.234, 5.158, 24.062], [1.983, 6.573, 23.583], [1.984, 2.571, 25.16], [7.235, 10.409, 24.061], [3.734, 3.717, 25.588], [5.5, 5.014, 20.149], [1.004, 3.611, 12.934], [3.686, 9.081, 18.281], [8.106, 3.072, 15.578], [7.394, 8.921, 17.566], [7.414, 5.72, 16.623], [9.648, 1.63, 17.255], [5.96, 0.446, 19.542], [2.057, 5.93, 16.746], [2.864, 1.118, 15.013], [6.463, 10.123, 15.159], [10.054, 8.531, 15.297]]}, "structure_after_r2SCAN": {"cell_angstrom": [10.5, 10.5, 31.0], "elements": "Si O O O O Si Si O O O Si O Si O O Si Si O Si Si O O O O O O O Si O O Si O O O O O O O Si O Si Si O O Si O Si O O O O Si O O O O Si O O O Si O O Si O O Si O O Si Si Si O O O O Hf O O Hf Hf O O O O O Hf O O O O O Hf O O O Hf O O O O O O Hf O O Hf Hf Hf O O O O O Hf O O Hf Hf Hf O O Hf O O Hf O O O O Hf Hf O O Hf O Hf O Hf Hf O Hf Hf O O Cs Cs O O Cs Cs O Cs Cs Cs Cs", "tags": "111110100100100011010101010011010011110010011010100100100001111001011011112111211211121112121122212211112122121221111112222221212122112222122222111111111111", "positions_angstrom": [[7.662, 3.118, 14.105], [6.472, 8.736, 12.458], [1.295, 9.35, 12.309], [8.771, 9.686, 12.829], [6.719, 5.001, 11.619], [1.683, 9.349, 6.134], [9.165, 6.819, 9.883], [3.358, 4.165, 8.73], [4.925, 0.256, 5.891], [8.472, 8.003, 10.755], [9.61, 0.079, 6.318], [5.833, 0.377, 8.358], [4.82, 1.878, 10.983], [0.012, 7.313, 9.01], [5.95, 8.423, 5.562], [5.747, 9.278, 8.628], [7.707, 2.142, 10.117], [4.583, 3.111, 11.995], [7.364, 8.308, 6.406], [5.473, 4.377, 12.464], [2.105, 6.207, 7.977], [8.643, 4.207, 13.295], [8.967, 1.576, 6.14], [7.988, 1.682, 13.324], [4.511, 8.769, 7.683], [5.515, 8.924, 10.126], [7.072, 8.589, 7.989], [4.584, 9.181, 6.089], [8.047, 0.734, 10.834], [2.405, 1.251, 12.271], [1.116, 0.447, 8.439], [4.289, 5.498, 12.558], [8.209, 4.13, 6.83], [3.106, 8.949, 5.411], [8.35, 7.131, 13.404], [2.223, 6.974, 12.604], [6.126, 2.401, 10.166], [5.219, 0.514, 11.762], [8.014, 2.541, 7.062], [8.266, 6.064, 8.731], [8.059, 8.257, 12.359], [0.682, 6.831, 7.606], [0.907, 7.991, 6.527], [10.344, 1.097, 12.12], [5.272, 9.39, 11.628], [1.533, 2.036, 8.424], [8.798, 0.692, 12.27], [8.243, 2.182, 8.634], [1.99, 5.115, 10.771], [2.145, 10.183, 7.446], [6.48, 2.259, 6.654], [1.273, 0.351, 11.645], [10.131, 0.107, 7.876], [10.202, 5.732, 6.95], [6.145, 3.797, 13.842], [7.892, 6.78, 6.237], [8.597, 5.654, 7.181], [3.987, 2.076, 7.464], [8.492, 9.428, 5.999], [9.388, 5.66, 11.04], [3.113, 6.118, 11.582], [3.713, 6.534, 10.103], [8.526, 3.272, 10.924], [5.31, 1.259, 7.095], [0.48, 10.253, 5.44], [3.6, 1.791, 9.96], [3.064, 2.584, 8.662], [1.18, 0.048, 10.013], [3.875, 8.796, 12.09], [2.675, 5.5, 9.297], [2.547, 8.572, 13.004], [8.323, 4.656, 11.736], [3.124, 0.644, 19.437], [5.122, 5.811, 21.548], [3.432, 9.928, 23.399], [8.487, 3.202, 21.122], [8.688, 9.958, 19.097], [5.72, 1.557, 16.69], [10.431, 9.928, 23.398], [6.694, 2.768, 17.797], [3.508, 7.233, 21.115], [5.183, 9.602, 25.212], [10.798, 3.558, 20.108], [3.49, 6.152, 19.368], [1.612, 1.045, 21.544], [3.428, 1.956, 23.198], [1.759, 4.826, 19.408], [1.714, 5.976, 21.549], [5.09, 8.332, 20.935], [6.932, 4.677, 23.398], [2.752, 8.802, 14.529], [10.432, 4.68, 23.401], [6.786, 7.242, 21.062], [1.981, 8.49, 20.874], [5.181, 1.91, 25.152], [1.681, 7.162, 25.162], [5.183, 11.041, 23.681], [3.314, 3.623, 20.219], [8.682, 7.16, 25.157], [3.433, 4.68, 23.396], [1.847, 9.04, 17.849], [8.67, 11.137, 21.543], [5.199, 0.935, 21.552], [7.004, 1.774, 21.007], [1.684, 4.35, 25.211], [7.486, 8.61, 19.913], [6.931, 8.456, 24.788], [1.681, 11.043, 23.682], [8.897, 4.741, 19.868], [8.68, 4.351, 25.213], [8.458, 3.853, 18.231], [1.681, 9.604, 25.211], [10.429, 1.957, 23.201], [5.537, 4.466, 17.693], [5.074, 4.789, 19.571], [10.487, 6.05, 19.476], [1.772, 4.443, 17.602], [10.259, 1.901, 21.041], [10.637, 7.275, 21.063], [10.431, 8.457, 24.788], [10.433, 7.208, 23.204], [5.183, 7.16, 25.16], [6.931, 3.205, 24.787], [6.929, 1.956, 23.201], [1.681, 1.91, 25.154], [3.445, 1.774, 20.956], [8.68, 9.602, 25.212], [5.874, 2.957, 19.795], [6.929, 7.204, 23.204], [10.179, 8.872, 20.034], [10.432, 3.205, 24.787], [3.431, 8.458, 24.792], [10.412, 0.816, 19.337], [8.779, 6.28, 21.522], [1.682, 5.795, 23.689], [6.933, 9.927, 23.396], [5.183, 5.794, 23.686], [8.682, 1.909, 25.158], [1.496, 9.898, 19.445], [8.682, 5.792, 23.686], [3.43, 7.208, 23.207], [3.432, 3.205, 24.784], [8.683, 11.043, 23.684], [5.182, 4.351, 25.212], [6.956, 5.713, 19.725], [1.117, 3.652, 13.064], [5.062, 9.55, 18.19], [7.843, 3.006, 15.668], [8.633, 9.493, 17.288], [7.479, 6.064, 15.943], [10.566, 2.327, 16.834], [7.451, 1.126, 19.128], [3.253, 6.618, 16.318], [3.467, 1.379, 14.92], [6.919, 10.095, 15.165], [10.529, 8.572, 15.42]]}, "run_times": ["melt and quench of 2 cells with the learned potential PET-MAD, 64 runs (156 atoms): 2,062 to 5,764 s each on 4 vCPUs (AMD EPYC, Intel Xeon).", "r²SCAN relaxation, 125 runs (156 atoms): 145 to 1,074 s each on 16 vCPUs (AMD EPYC, Intel Xeon).", "HSE06 single point, 4 runs (156 atoms): 440 to 993 s each on 16 vCPUs (AMD EPYC, Intel Xeon)."]}